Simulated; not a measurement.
{"formula": "Cs2CeO3", "space_group": "Cmc2_1", "property": "band gap", "method": {"name": "HSE06, without phonons or spin–orbit coupling, but for the values that name the coupling", "program": "dft", "known_error": "In our three tests on gaps that end in an empty f level, HSE06 without spin–orbit coupling lay 0 to 1.1 eV above the measured optical gap."}, "notes": ["HSE06's band edges were sought on its k-mesh, at points where the ground state's bands lie at or near their edges, and where its own levels pointed to a narrower gap. So a place that symmetry doesn't fix is usually taken from those bands, and is only rough.", "The change that spin–orbit coupling makes to the gap is from HSE06 made self-consistent with it.", "Coordinates of k are in the reciprocal axes of the conventional cell."], "caution": "The crystal's structure or ground state is in some doubt; see the notes after the results.", "values": {"band_gap_eV": 4.0, "gap_type": "indirect", "valence_top_at": "near k = (0, 0.33, 0.25)", "conduction_bottom_at": "Γ", "least_direct_gap_eV": 4.05, "least_direct_gap_at": "zone-boundary point k = (1, 0, 0)", "band_gap_with_spin_orbit_eV": 3.92, "least_direct_gap_with_spin_orbit_eV": 3.96}, "structure": {"cell": {"a": 11.564, "b": 7.685, "c": 6.499}, "sites": [["Cs", "8b", 0.1652, 0.1423, 0], ["Ce", "4a", 0, 0.408, 0.471], ["O", "4a", 0, 0.1473, 0.4188], ["O", "8b", 0.1205, 0.486, 0.7294]], "relaxed_in": "r²SCAN", "starting_structure": "a calculated one from the Materials Project"}, "ground_state": {"method": "r²SCAN", "program": "dft", "energy_above_hull_meV_per_atom": 0, "band_gap_eV": 2.58, "magnetic_order": "none"}, "notes_on_the_results": {"notes": ["The remaining notes are on the crystal's structure and ground state.", "Learned potentials relaxed some other structures of this formula and put them higher, and DFT didn't calculate them, so one may still be lower."]}, "run_times": {"this_property": ["HSE06 single point with band energies, 2 runs (12 atoms): 85 s (3×3×3 k-mesh, bands at 9 k-points) and 89 s (36 k-points, bands at 7 k-points) on 16 vCPUs.", "r²SCAN+SOC single point with band energies (12 atoms, 3×3×3 k-mesh, with a search for the band edges over many further k-points): 16 min on 4 vCPUs (Intel Xeon Platinum 8488C).", "HSE06+SOC single point with band energies (12 atoms, 3×3×3 k-mesh, bands at 4 k-points): 5.4 min on 16 vCPUs (AMD EPYC).", "Together these used 3.3 vCPU-hours."]}}